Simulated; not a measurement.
{"formula": "Ba3LaBiS6", "space_group": "R-3c", "property": "phonon spectrum", "method": {"name": "harmonic phonons by finite displacements in r²SCAN+rVV10", "program": "The DFT code for the forces and phonopy 4.13 for the interpolation, with our own scripts for the force constants and sums", "known_error": "In our tests of r²SCAN on insulators without moments, the highest optical frequency at Γ, without any longitudinal shift, was typically 1.3% from the measured one (91 crystals) and the entropy at 298 K 1.2% (62), with nine in ten within about 6 and 4%, but one soft polar mode was 30% too low."}, "notes": ["The force constants are from frozen waves at 4 distinct wavevectors, on a superlattice that is at least 17 Å across.", "The LO–TO splitting is from Born charges and ε∞ found by perturbation theory with r²SCAN.", "The sums over the modes are given whether or not the crystal survives to each temperature, and leave out anharmonicity and thermal expansion.", "An instability between the calculated wavevectors could be missed, as could a weak one to a uniform strain.", "The Debye temperature is that of a Debye spectrum with the same mean frequency, and can lie far from the usual one, which rests on the sound waves.", "The dispersion's lines are in the reciprocal axes of the conventional cell, and run from Γ up to the wave that doubles the primitive cell. A point with * is interpolated, which is least sure for the lowest branches, and can make a real mode imaginary. At ζ = 0 the longitudinal modes have their shift for that direction.", "Wavevectors q are in the reciprocal axes of the conventional cell.", "The vibrations are calculated without spin–orbit coupling, which can shift them with such heavy atoms.", "The remaining notes are on the crystal's structure and ground state.", "Without spin–orbit coupling, the gap in r²SCAN+rVV10 of a compound of Pb, Bi or Po can be far wider than the real one, as it is in PbTe and Bi₂Te₃.", "With spin–orbit coupling a gap in r²SCAN+rVV10 is usually too narrow, so it needn't be nearer the real one than the gap without."], "values": {"has_imaginary_modes": false, "highest_frequency_cm-1": 297, "optical_frequencies_at_gamma_cm-1": [59, 59, 60, 60, 66, 68, 68, 68, 71, 71, 72, 77, 79, 80, 80, 85, 85, 87, 101, 101, 106, 106, 108, 110, 110, 112, 116, 125, 130, 131, 138, 138, 140, 145, 145, 149, 149, 149, 150, 150, 166, 166, 185, 185, 190, 190, 194, 194, 199, 207, 207, 209, 211, 243, 244, 244, 259, 260, 260, 271, 271, 283, 297], "frequencies_at_zone_boundary_cm-1": {"q = (1/2, 0, 1/2)": [38, 38, 42, 42, 61, 61, 65, 65, 68, 68, 72, 72, 76, 76, 77, 77, 81, 81, 83, 83, 90, 90, 98, 98, 103, 103, 111, 111, 118, 118, 123, 123, 134, 134, 138, 138, 148, 148, 156, 156, 159, 159, 168, 168, 172, 172, 182, 182, 192, 192, 193, 193, 221, 221, 230, 230, 243, 243, 250, 250, 266, 266, 282, 282, 291, 291], "q = (0, 1/2, 1)": [44, 45, 49, 52, 53, 64, 67, 68, 68, 69, 69, 74, 76, 77, 77, 78, 82, 84, 85, 86, 91, 95, 96, 101, 101, 104, 105, 110, 110, 110, 118, 125, 133, 133, 137, 143, 146, 151, 151, 152, 153, 160, 161, 166, 169, 175, 180, 186, 188, 190, 201, 209, 215, 218, 233, 242, 244, 244, 246, 257, 262, 273, 274, 284, 284, 295], "q = (0, 0, 3/2)": [57, 57, 57, 57, 61, 61, 66, 66, 66, 66, 69, 69, 78, 78, 78, 78, 81, 81, 85, 85, 85, 85, 100, 100, 102, 102, 102, 102, 108, 108, 131, 131, 135, 135, 135, 135, 143, 143, 156, 156, 156, 156, 174, 174, 174, 174, 181, 181, 191, 191, 191, 191, 234, 234, 234, 234, 239, 239, 258, 258, 272, 272, 272, 272, 289, 289]}, "dispersion_cm-1": {"(ζ, 0, 0)": {"ζ = 0": [0, 0, 0, 59, 59, 60, 61, 66, 68, 68, 68, 71, 71, 72, 77, 79, 80, 81, 85, 85, 87, 101, 102, 106, 108, 110, 110, 112, 116, 117, 125, 130, 131, 138, 140, 140, 145, 145, 149, 149, 149, 150, 164, 166, 166, 185, 185, 190, 190, 194, 194, 199, 207, 209, 211, 230, 243, 244, 259, 260, 260, 271, 271, 283, 292, 297], "ζ = 3/4*": [44, 46, 48, 52, 60, 62, 64, 65, 67, 68, 70, 72, 75, 76, 76, 80, 80, 84, 85, 85, 90, 94, 96, 102, 102, 103, 106, 106, 109, 114, 116, 129, 131, 134, 138, 145, 146, 148, 153, 154, 158, 158, 162, 165, 165, 182, 183, 185, 187, 190, 195, 208, 212, 219, 232, 243, 244, 246, 252, 253, 263, 264, 276, 284, 285, 295], "ζ = 3/2": [44, 45, 49, 52, 53, 64, 67, 68, 68, 69, 69, 74, 76, 77, 77, 78, 82, 84, 85, 86, 91, 95, 96, 101, 101, 104, 105, 110, 110, 110, 118, 125, 133, 133, 137, 143, 146, 151, 151, 152, 153, 160, 161, 166, 169, 175, 180, 186, 188, 190, 201, 209, 215, 218, 233, 242, 244, 244, 246, 257, 262, 273, 274, 284, 284, 295]}, "(ζ, ζ, 0)": {"ζ = 0": [0, 0, 0, 59, 59, 60, 61, 66, 68, 68, 68, 71, 71, 72, 77, 79, 80, 81, 85, 85, 87, 101, 102, 106, 108, 110, 110, 112, 116, 117, 125, 130, 131, 138, 140, 140, 145, 145, 149, 149, 149, 150, 164, 166, 166, 185, 185, 190, 190, 194, 194, 199, 207, 209, 211, 230, 243, 244, 259, 260, 260, 271, 271, 283, 292, 297], "ζ = 1/3*": [35, 38, 49, 54, 55, 63, 64, 65, 69, 70, 72, 73, 75, 76, 76, 78, 79, 80, 81, 89, 91, 95, 97, 99, 102, 107, 108, 111, 115, 116, 119, 126, 127, 134, 140, 142, 143, 149, 151, 151, 157, 159, 162, 167, 169, 175, 182, 185, 187, 189, 198, 205, 218, 218, 230, 235, 243, 245, 249, 253, 262, 273, 273, 283, 287, 296], "ζ = 1/2": [44, 45, 49, 52, 53, 64, 67, 68, 68, 69, 69, 74, 76, 77, 77, 78, 82, 84, 85, 86, 91, 95, 96, 101, 101, 104, 105, 110, 110, 110, 118, 125, 133, 133, 137, 143, 146, 151, 151, 152, 153, 160, 161, 166, 169, 175, 180, 186, 188, 190, 201, 209, 215, 218, 233, 242, 244, 244, 246, 257, 262, 273, 274, 284, 284, 295]}, "(0, 0, ζ)": {"ζ = 0": [0, 0, 0, 59, 59, 60, 60, 68, 68, 68, 68, 71, 71, 72, 77, 79, 80, 80, 85, 85, 87, 101, 101, 106, 106, 109, 110, 110, 112, 116, 125, 130, 131, 138, 138, 140, 145, 145, 149, 149, 150, 150, 166, 166, 185, 185, 190, 190, 194, 194, 199, 207, 207, 209, 211, 243, 244, 244, 259, 260, 260, 271, 271, 283, 284, 297], "ζ = 3/4*": [39, 39, 53, 56, 56, 64, 64, 64, 65, 65, 71, 71, 72, 75, 76, 79, 79, 81, 87, 87, 89, 97, 97, 102, 103, 103, 104, 107, 107, 113, 123, 130, 130, 138, 139, 147, 147, 148, 156, 156, 158, 160, 160, 165, 165, 176, 176, 190, 190, 193, 193, 211, 211, 212, 227, 242, 246, 246, 250, 258, 258, 273, 278, 278, 288, 292], "ζ = 3/2": [57, 57, 57, 57, 61, 61, 66, 66, 66, 66, 69, 69, 78, 78, 78, 78, 81, 81, 85, 85, 85, 85, 100, 100, 102, 102, 102, 102, 108, 108, 131, 131, 135, 135, 135, 135, 143, 143, 156, 156, 156, 156, 174, 174, 174, 174, 181, 181, 191, 191, 191, 191, 234, 234, 234, 234, 239, 239, 258, 258, 272, 272, 272, 272, 289, 289]}}, "density_of_states": {"bin_width_cm-1": 20, "percent_of_modes": [0, 1, 6, 17, 11, 10, 7, 10, 7, 8, 3, 4, 6, 5, 5]}, "mean_frequency_cm-1": 144, "mean_frequency_by_element_cm-1": {"Ba": 83, "La": 111, "Bi": 91, "S": 188}, "debye_temperature_of_the_mean_frequency_K": 275, "widest_gap_cm-1": 0, "zero_point_energy_meV_per_atom": 26.7, "vibrational_free_energy_meV_per_atom": {"50 K": 26, "100 K": 21, "200 K": -3, "298 K": -37, "600 K": -186, "1000 K": -442}, "vibrational_entropy_J_per_K_mol_atoms": {"50 K": 5.3, "100 K": 14.7, "200 K": 28.8, "298 K": 38.1, "600 K": 55.1, "1000 K": 67.7}, "isochoric_heat_capacity_J_per_K_mol_atoms": {"50 K": 9.6, "100 K": 17.5, "200 K": 22.5, "298 K": 23.8, "600 K": 24.6, "1000 K": 24.8}, "isochoric_specific_heat_at_298_K_J_per_g_K": 0.275, "mean_on_site_force_constant_N_per_m": {"Ba": 61, "La": 126, "Bi": 132, "S": 74}, "rms_displacement_along_one_axis_at_298_K_Å": {"Ba": 0.104, "La": 0.094, "Bi": 0.09, "S": 0.108}, "rms_displacement_along_one_axis_at_0_K_Å": {"Ba": 0.041, "La": 0.037, "Bi": 0.033, "S": 0.057}, "rms_displacement_by_axis_at_298_K_Å": {"Ba": {"c": 0.107, "perpendicular to c": 0.102}, "La": {"c": 0.084, "perpendicular to c": 0.098}, "Bi": {"c": 0.085, "perpendicular to c": 0.093}, "S": {"c": 0.103, "perpendicular to c": 0.11}}}, "structure": {"cell": {"a": 12.252, "c": 14.537}, "sites": [["Ba", "18e", 0.3806, 0, 0.25], ["La", "6a", 0, 0, 0.25], ["Bi", "6b", 0, 0, 0], ["S", "36f", 0.0273, 0.1911, 0.3822]], "relaxed_in": "r²SCAN+rVV10", "starting_structure": "a guess, made by putting other elements into another crystal's structure, and relaxing or resizing it with learned potentials"}, "ground_state": {"method": "r²SCAN+rVV10", "program": "dft", "energy_above_hull_meV_per_atom": 0, "magnetic_order": "none"}, "notes_on_the_results": {"notes": ["The optical frequencies at Γ are without the shift of the longitudinal modes, which takes none above the highest.", "The zone's boundary is listed only where a wave doubles the cell. The softest mode there has 42% of its kinetic energy on Ba, 21% on Bi, 19% on S and 18% on La, and moves the atoms mostly perpendicular to c.", "The spectrum has no gap wider than 6 cm⁻¹."]}, "run_times": {"this_property": ["r²SCAN+rVV10 single point, 57 runs: from 12 s (22 atoms, 4×4×4 k-mesh) to 2.4 min (44 atoms, 32 k-points) on 16 vCPUs, summing to 58 min.", "r²SCAN DFPT permittivity and Born charges with their ground state (22 atoms, 32 k-points, further k-points of its own for the field's response): 46 s on 16 vCPUs (AMD EPYC).", "phonopy, phonon spectrum and thermal properties from given force constants (22 atoms): 4 s on 4 vCPUs (AMD EPYC).", "phonopy, phonon density of states from given force constants (22 atoms): 3 s on 4 vCPUs (AMD EPYC).", "phonopy, phonon dispersion from given force constants (22 atoms): 2 s on 4 vCPUs (AMD EPYC).", "Together these used 16 vCPU-hours."]}}